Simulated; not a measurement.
{"formula": "NiAuAl2", "space_group": "P4/mmm", "property": "Mössbauer parameters", "of": {"nucleus": "197Au"}, "method": {"name": "r²SCAN", "program": "dft", "known_error": "Those of linear gold(I) were 11 to 38% too small, and those of square-planar gold(III) up to 1.9 mm/s off, most of all where the measured one is near zero."}, "notes": ["Spin–orbit coupling is left out, which can move the gradients at and beside Au. In our tests it moved some heavy elements' by next to nothing, and Bi's in Bi₂Se₃ by over half.", "The line was fitted to shifts from −1.47 to +2.45 mm/s, so one outside that range may be further off."], "structure": {"cell": {"a": 2.964, "c": 6.3}, "sites": [["Ni", "1a", 0, 0, 0], ["Au", "1b", 0, 0, 0.5], ["Al", "2h", 0.5, 0.5, 0.2171]], "relaxed_in": "r²SCAN", "starting_structure": "a calculated one from the Alexandria database"}, "values": {"sites": {"Au": {"isomer_shift_mm_per_s": null, "quadrupole_splitting_mm_per_s": -0.04, "Vzz_1e21_V_per_m2": -0.38, "asymmetry": 0, "Vzz_axis": "along c"}}}, "ground_state": {"method": "r²SCAN", "program": "dft", "energy_above_hull_meV_per_atom": 78, "magnetic_order": "none"}, "notes_on_the_results": {"notes": ["The parameters are for atoms at rest. Velocities are for the γ ray of 77.3 keV. The splitting has the sign of eQVzz, for the ground level's tabulated quadrupole moment Q of +547 mb (Stone, IAEA, INDC(NDS)-0833, 2021).", "At Au the isomer shift comes out as +2.55 mm/s.", "By Löwdin's projections in the DFT code, Au's d orbitals hold 9.60 electrons, and dxy + dx²−y² − (dxz + dyz)/2 − dz² is +0.03, with z along the axis of Vzz. These counts move charge from anions to cations, so they compare only between sites with like neighbours, and to about 0.03 electron. A positive imbalance makes Vzz more positive, but uneven p orbitals, which aren't counted, often outweigh it.", "The isomer shift is against a source in Pt, from the density at the nucleus by a straight line that is fitted to the measured shifts of 12 sites. It misses those by nearly a fifth of their range, so the shift isn't given as a value."]}, "run_times": {"this_property": ["r²SCAN single point with electric field gradients (4 atoms, 17,496 k-points): 96 s on 4 vCPUs (Intel Xeon).", "r²SCAN single point with electric field gradients on a coarser k-mesh as a check (4 atoms, 7,056 k-points): 19 s on 4 vCPUs (Intel Xeon).", "r²SCAN single point (4 atoms, 3,584 k-points): 13 s on 4 vCPUs (AMD EPYC).", "Together these used 8.5 vCPU-minutes."]}}